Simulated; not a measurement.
{"material": "amorphous As₂₁Ge₁₅Te₆₄", "nominal_atomic_percent": {"As": 21.0, "Ge": 15.0, "Te": 64.0}, "how_its_cells_were_made": "A learned potential (a NEP) cooled 6 melts of about 100 atoms (starting temperature 1200 K) at 0.7 K/ps, under 0.3 GPa, and another, PET-MAD, annealed them. VASP, in r²SCAN+rVV10 without spin, then relaxed each glass's atoms and volume at 0 K. The melts were cooled under a load, which was chosen to bring six trial glasses near their measured densities. So fast a quench leaves more disorder than a real glass has, and the composition may really crystallise or unmix.", "cell": "Number 2 of 6. One cell's values scatter about the glass's.", "atoms_in_the_cell": {"As": 22, "Ge": 15, "Te": 66}, "structure": {"method": "A learned potential's quench, last relaxed in r²SCAN+rVV10 by our DFT code.", "cubic_cell_side_angstrom": 15.042, "positions_angstrom": {"As": [[10.77, 6.8, 11.64], [2.41, 12.83, 4.05], [9.15, 8.52, 7.52], [8.78, 8.93, 13.42], [2.38, 13.58, 13.16], [5.43, 0.12, 4.28], [9.06, 13.3, 12.9], [13.35, 2.3, 12.84], [14.9, 11.99, 1.01], [8.39, 11.84, 5.3], [11.56, 8.09, 1.52], [11.74, 2.92, 14.63], [12.0, 10.33, 0.53], [3.77, 4.56, 14.51], [8.91, 13.68, 9.12], [5.59, 3.85, 11.76], [7.86, 6.61, 8.47], [4.54, 11.76, 4.76], [8.17, 14.86, 11.17], [2.98, 0.18, 3.91], [0.02, 6.19, 8.7], [3.78, 13.36, 0.21]], "Ge": [[3.1, 0.32, 1.46], [1.18, 10.12, 8.22], [10.24, 3.82, 5.24], [0.17, 11.87, 5.21], [11.61, 13.98, 5.37], [7.4, 9.84, 6.44], [15.0, 3.56, 6.11], [14.96, 7.71, 6.68], [9.08, 10.5, 3.31], [14.42, 8.22, 11.75], [1.01, 8.25, 3.02], [2.25, 12.11, 1.7], [2.36, 5.29, 1.43], [6.29, 10.55, 10.44], [10.58, 1.39, 2.5]], "Te": [[9.25, 0.89, 7.76], [5.51, 6.46, 7.32], [11.7, 5.81, 6.39], [6.03, 12.93, 2.93], [5.81, 0.74, 13.79], [0.49, 6.89, 0.67], [1.91, 4.66, 7.63], [5.21, 2.36, 7.89], [10.74, 8.56, 3.94], [2.21, 8.88, 6.13], [3.07, 9.63, 1.73], [14.24, 6.51, 4.52], [12.45, 2.64, 3.89], [10.43, 12.07, 1.71], [0.18, 0.8, 6.65], [10.77, 11.71, 6.47], [14.29, 4.67, 12.31], [11.32, 12.91, 9.81], [5.21, 13.66, 6.46], [9.13, 9.81, 9.79], [5.06, 2.02, 1.13], [9.45, 14.72, 4.03], [14.32, 10.28, 3.16], [11.58, 14.13, 12.34], [7.07, 7.85, 10.72], [14.29, 10.92, 12.03], [0.75, 1.28, 0.78], [6.59, 8.14, 4.65], [3.89, 6.19, 3.38], [5.03, 9.05, 13.68], [0.17, 13.59, 10.24], [12.01, 0.81, 7.19], [8.15, 14.69, 14.96], [7.17, 3.18, 9.75], [7.62, 4.74, 13.12], [11.08, 1.97, 11.48], [4.39, 6.04, 10.77], [6.86, 9.58, 2.27], [11.09, 10.05, 13.13], [9.43, 5.33, 3.22], [0.02, 14.16, 14.07], [11.94, 0.42, 0.5], [1.51, 8.18, 10.0], [2.32, 12.37, 8.9], [0.71, 1.17, 9.34], [2.77, 6.62, 13.08], [5.89, 13.53, 11.17], [7.18, 10.85, 14.27], [12.47, 7.85, 9.93], [13.09, 4.21, 1.62], [9.41, 7.2, 0.24], [12.27, 6.03, 13.66], [3.92, 0.25, 10.11], [13.71, 9.99, 7.49], [8.65, 3.03, 1.86], [0.96, 10.41, 14.21], [6.41, 4.16, 6.05], [2.77, 1.11, 12.51], [5.3, 10.3, 7.98], [10.12, 4.56, 10.44], [13.78, 13.88, 3.91], [3.79, 3.5, 4.22], [3.77, 10.54, 11.72], [6.01, 5.62, 0.32], [1.23, 3.47, 2.9], [13.07, 4.06, 8.03]]}}, "density": {"method": "The volume that VASP's r²SCAN+rVV10 gave after the learned potential's quench.", "known_error": "It was about 4% under the measured density in 32 chalcogenide glasses and films.", "g_per_cm3": 5.44}, "thermal_conductivity": {"method": "Calculated by the harmonic theory of Allen and Feldman, in r²SCAN+rVV10 without spin, by our plane-wave PAW DFT code. That relaxed the cell's atoms again at its volume, to 0.003 eV/Å, and found its force constants by perturbation theory, at 300 eV and Γ. They were interpolated to 4×4×4 wavevectors. The long-ranged forces of the Born charges are left out in this cell, where the filled and empty levels at that k-point, which may be a defect's, lie within 0.5 eV, and the levels there are smeared by 0.05 eV. A mode's diffusivity sums its couplings to the others by the heat flux, and we gave that sum's delta function a Gaussian's standard deviation of 0.28 meV, which is four spacings of the lower half of the modes. The modes have Bose–Einstein statistics, and the structure is frozen at every temperature. Anharmonicity, the long free paths of sound waves, any electrons' heat and a film's interfaces are left out.", "known_error": "It usually reads low, and it failed its check on changes. For about 35 chalcogenide glasses and films at room temperature, it gave a median of about 0.75 of the measured value, and 0.6 to 1.15 for eight in ten. Most bulk selenides read about 0.7, as did Ge₂Sb₂Te₅, the best-measured film, while one laboratory's films and two Te-rich glasses mostly read high. It followed the changes among bulk Ge–Ga–Se glasses, but among like tellurides it did worse than assuming none. Other temperatures are unchecked, and many such glasses soften or crystallise below 600 K.", "at_300_k_w_per_m_k": 0.119, "along_x_y_and_z_at_300_k_w_per_m_k": [0.105, 0.123, 0.129], "by_temperature_w_per_m_k": {"100 K": 0.113, "150 K": 0.117, "200 K": 0.118, "250 K": 0.119, "300 K": 0.119, "400 K": 0.12, "500 K": 0.12, "600 K": 0.12}}, "run_times": ["r²SCAN+rVV10 relaxation, perturbation theory and Allen–Feldman sums in our DFT code (103 atoms): 3,160 s on 16 vCPUs (AMD EPYC)."]}